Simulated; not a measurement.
{"formula": "Rb2HCl", "space_group": "R-3m", "property": "refractive index and optical absorption", "method": {"name": "r²SCAN+rVV10 by independent particles, moved to HSE06's gap, without excitons, local fields, phonons or spin–orbit coupling", "program": "dft", "known_error": "In our tests on 54 crystals with direct gaps over 1.2 eV, it missed the refractive index measured below the gap by 3% on average, while Abbe numbers were about a quarter too high, and absorption near the edge was often only half the measured."}, "notes": ["The onsets rest on HSE06's gap, which is too narrow in such halides, and leave out excitons, which lower a real edge and so take back part of that error. In our tests on five, that gap lay from 1.5 eV under the measured edge of absorption to 0.3 above it.", "Coordinates of k are in the reciprocal axes of the conventional cell.", "The remaining notes are on the crystal's structure and ground state.", "The gap in r²SCAN+rVV10 is typically 20 to 30% too narrow, by our tests."], "structure": {"cell": {"a": 4.425, "c": 21.858}, "sites": [["Rb", "6c", 0, 0, 0.2578], ["H", "3a", 0, 0, 0], ["Cl", "3b", 0, 0, 0.5]], "relaxed_in": "r²SCAN+rVV10", "starting_structure": "a calculated one from the Alexandria database"}, "values": {"refractive_index_at_long_wavelengths": 1.57, "electronic_permittivity": 2.47, "refractive_index_at_589_nm": 1.6, "birefringence_at_long_wavelengths": 0.003, "birefringence_at_589_nm": 0.002, "abbe_number": 29, "onset_of_direct_absorption_at_1_per_μm_eV": 4.94, "onset_above_band_gap_eV": 0.42, "onset_of_direct_absorption_at_10_per_μm_eV": 5.11, "direct_absorption_at_589_nm_per_μm": 0, "efficiency_of_an_ideal_solar_cell_0.5_μm_thick_by_direct_absorption_percent": 0.0}, "ground_state": {"method": "r²SCAN+rVV10", "program": "dft", "energy_above_hull_meV_per_atom": 12, "magnetic_order": "none"}, "notes_on_the_results": {"notes": ["Every transition is moved up by 0.72 eV, which makes the least direct gap 4.91 eV, as in HSE06. The band gap in HSE06 is 4.52 eV, and without phonons nothing is absorbed between the two.", "The transition across r²SCAN+rVV10's least direct gap, at the zone-boundary point k = (0, 0, 1.5), is allowed: its Kane energy 2|p|²/m is 2.33 eV, as a mean over polarisations (0.00 across c and 7.0 along c).", "Some polarisation reaches 1 per μm at 4.91 eV, and at 5.01 eV all of them do, a spread of 0.10 eV. By axis, it is first reached at 5.01 eV across c and 4.91 eV along c.", "Up to 12 eV, the mean ε₂, smoothed by 0.1 eV, has peaks of 2.9 at 5.6 eV, 3.0 at 8.5 eV and 1.9 at 9.4 eV."]}, "run_times": {"this_property": ["HSE06 single point with band energies (4 atoms, 49 k-points, bands at 5 k-points): 7 s on 16 vCPUs (Intel Xeon).", "r²SCAN+rVV10 single point with independent-particle optics (4 atoms, 196 k-points, 36 bands, k·p interpolation between the k-points): 17 s on 4 vCPUs (Intel Xeon).", "r²SCAN+rVV10 single point with independent-particle optics (4 atoms, 196 k-points, 1 k-point for the optics, 12 empty bands): 11 s on 4 vCPUs (Intel Xeon).", "Together these used 3.7 vCPU-minutes."]}}